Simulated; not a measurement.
{"formula": "K2RuW3O12", "space_group": "R-3m", "property": "orbital make-up of the electronic states", "method": {"name": "r²SCAN, with Löwdin's projections of the states", "program": "our DFT code", "known_error": "In our tests on 61 crystals, our DFT code and VASP agreed within 0.05 eV on a centre and 1 point on a share nine times in ten, but another choice of orbitals often changes a share by 10 to 60% of itself, and typically moves a centre by 0.1 eV, or by 0.3 for an early metal's d and 0.7 for a metal's p."}, "notes": ["Our DFT code projects the states on free atoms' orbitals, made orthogonal by Löwdin's method, and our own script averages over energy, so counts and shares are approximate.", "A shell's centre is the mean energy of the middle 80% of its filled states, over all its element's atoms, and its marks are the means around their 10% and 90% points. Its count includes its share of the bonds, so a formally empty shell has one too.", "What a shell has below the lowest energy that is counted, as in the 2s bands of N, O and F, is left out, so its count can be short.", "Energies are from the valence-band top, and states are counted down to −12 eV, or −17 for K 3p. A shell may have gaps between its marks, so its centre is a mean and needn't be a level. Weight in a distant band can pull a mark far out, and the centre too.", "The shares of the highest filled and the lowest empty state are means over any states that are degenerate with them. Those within 0.3 eV can differ, since a flatter band nearby can outweigh that state.", "The rest of the states lies in shells that aren't named, such as most elements' outer s, or in no orbital, as between the atoms. Most metals' empty p shells aren't projected on, so their neighbours' counts and shares take in part of that weight.", "These states are calculated without spin–orbit coupling, which would split W 5d.", "The remaining notes are on the crystal's structure and ground state.", "The magnetic orders were compared without spin–orbit coupling, which is strong on Ru, and can change which is lowest.", "r²SCAN can choose the wrong magnetic order, or give one to a crystal that really has none."], "caution": "The crystal's structure or ground state is in some doubt; see the notes after the results.", "structure": {"cell": {"a": 7.274, "c": 17.646}, "sites": [["K", "6c", 0, 0, 0.3512], ["Ru", "3a", 0, 0, 0], ["W", "9d", 0.5, 0, 0.5], ["O", "18h", 0.1226, 0.8774, 0.1892], ["O", "18h", 0.1262, 0.8738, 0.9353]], "relaxed_in": "r²SCAN", "starting_structure": "a calculated one from the Alexandria database"}, "values": {"filled_shells": {"K 3p": {"electrons_per_atom": 6.0, "centre_eV": -14.24, "lower_mark_eV": -14.3, "upper_mark_eV": -14.2}, "Ru 4d": {"electrons_per_atom": 5.7, "centre_eV": -4.16, "lower_mark_eV": -7.7, "upper_mark_eV": -0.4}, "W 5d": {"electrons_per_atom": 3.1, "centre_eV": -6.33, "lower_mark_eV": -8.2, "upper_mark_eV": -4.0}, "O 2p": {"electrons_per_atom": 4.9, "centre_eV": -4.6, "lower_mark_eV": -7.5, "upper_mark_eV": -2.6}}, "shares_within_0.3_eV_of_the_valence_band_top_percent": {"Ru 4d": 57, "O 2p": 31, "W 5d": 9, "the rest": 3}, "shares_within_0.3_eV_of_the_conduction_band_bottom_percent": {"Ru 4d": 60, "O 2p": 25, "W 5d": 12, "the rest": 3}, "shares_of_the_highest_filled_state_percent": {"Ru 4d": 61, "O 2p": 33, "W 5d": 4, "the rest": 3}, "shares_of_the_lowest_empty_state_percent": {"Ru 4d": 55, "O 2p": 22, "W 5d": 21, "the rest": 3}}, "ground_state": {"method": "r²SCAN", "program": "our DFT code", "energy_above_hull_meV_per_atom": 68, "magnetic_order": "antiferromagnetic", "kind_of_order_is_decided_in_this_method": false}, "notes_on_the_results": {"notes": ["The highest energy at which K 3p holds most of the states is −14.17 eV, and the next band begins 5.40 eV above that.", "The remaining notes are on the crystal's structure and ground state.", "The magnetic order is undecided, since the lowest states are too close to rank with confidence.", "A distortion to a lower symmetry shifts atoms by up to 0.05 Å, which is averaged out in the structure that is given.", "Without a U, the gap in r²SCAN of a compound with moments on an open d shell can be several times too narrow."]}, "run_times": {"this_property": ["Our DFT code, r²SCAN single point with density of states (36 atoms, 5×5×5 k-mesh, 10×10×10 k-mesh for the density of states, spin-polarised): 4.6 min on 16 vCPUs (Intel Xeon)."]}}